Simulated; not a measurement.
{"series": "dissociative adsorption, as the site's atoms change (reaction: SnCl₄(g) → SnCl₃* + Cl*; crystal: Si; face: (001)-2×1; cover of the other sites: H; site: the two atoms of one dimer)", "what_changes": "the site's atoms", "about": "These values are gathered from the members' own records, and the series may have further members that aren't given here. A pair of members is compared in the methods that have both. The methods disagree on it if two put it in opposite orders, each by more than any stated margin, and it's otherwise too close to tell if one is within that margin. Signs are counted likewise. A percentage is null where the mean size is within the margin. Agreement between methods doesn't show that they're right.", "quantities": [{"quantity": "the largest rise on the whole way from the reactants to the products, any desorption included, in eV", "methods_and_checks": [{"for": ["at the two atoms of one dimer (bare Ge and bare Ge)", "at the two atoms of one dimer (bare Si and bare Ge)"], "about": "Plane-wave PAW DFT on slabs in the DFT code, with no zero-point terms. A learned potential proposed the structures, r²SCAN+rVV10 converged them, and any other method is a single point on those. This sort of step missed our check against measurements. Against 3 measured activation energies of hydrides' and HCl's sticking on Si(001) and Ge(001), with zero-point terms added and the lowest of our mechanisms for each, r²SCAN+rVV10 was off by 0.33 eV on average (98% of their mean size), and too low in each. On the same structures the error was 0.26 eV (77%) in HSE06-D3(BJ), 0.21 eV (62%) in rev-vdW-DF2, 0.19 eV (57%) in RPBE. An apparent activation energy of sticking is only a rough measure of the saddle's energy from the gas. RPBE has no dispersion term, so can put a state that dispersion binds, as it does a large adsorbed molecule, far too high. The methods' agreement is therefore also counted without it."}, {"for": ["at the two atoms of one dimer (bare Si and bare Si)"], "about": "Plane-wave PAW DFT on slabs in the DFT code, with no zero-point terms. A learned potential proposed the structures, r²SCAN+rVV10 converged them, and any other method is a single point on those. This sort of step missed our check against measurements. Against 3 measured activation energies of hydrides' and HCl's sticking on Si(001) and Ge(001), with zero-point terms added and the lowest of our mechanisms for each, r²SCAN+rVV10 was off by 0.33 eV on average (98% of their mean size), and too low in each. On the same structures the error was 0.26 eV (77%) in HSE06-D3(BJ), 0.21 eV (62%) in rev-vdW-DF2, 0.19 eV (57%) in RPBE. An apparent activation energy of sticking is only a rough measure of the saddle's energy from the gas. RPBE has no dispersion term, so can put a state that dispersion binds, as it does a large adsorbed molecule, far too high. The methods' agreement is therefore also counted without it. A value “on a cluster” is a hybrid's on the slab, corrected to the named method on a cluster that is cut from it, and so isn't independent of that hybrid's."}], "members": [{"member": "at the two atoms of one dimer (bare Ge and bare Ge)", "note": "No saddle was found.", "r²SCAN+rVV10": 0.0}, {"member": "at the two atoms of one dimer (bare Si and bare Ge)", "note": "No saddle was found.", "r²SCAN+rVV10": 0.0}, {"member": "at the two atoms of one dimer (bare Si and bare Si)", "note": "No saddle was found.", "r²SCAN+rVV10": 0.0}]}, {"quantity": "the reaction energy, in eV", "methods_and_checks": [{"for": ["at the two atoms of one dimer (bare Ge and bare Ge)", "at the two atoms of one dimer (bare Si and bare Ge)"], "about": "Plane-wave PAW DFT on slabs in the DFT code, with no zero-point terms. A learned potential proposed the structures, r²SCAN+rVV10 converged them, and any other method is a single point on those. This sort of step missed our check against measurements. Against 3 measured activation energies of hydrides' and HCl's sticking on Si(001) and Ge(001), with zero-point terms added and the lowest of our mechanisms for each, r²SCAN+rVV10 was off by 0.33 eV on average (98% of their mean size), and too low in each. On the same structures the error was 0.26 eV (77%) in HSE06-D3(BJ), 0.21 eV (62%) in rev-vdW-DF2, 0.19 eV (57%) in RPBE. An apparent activation energy of sticking is only a rough measure of the saddle's energy from the gas. RPBE has no dispersion term, so can put a state that dispersion binds, as it does a large adsorbed molecule, far too high. The methods' agreement is therefore also counted without it."}, {"for": ["at the two atoms of one dimer (bare Si and bare Si)"], "about": "Plane-wave PAW DFT on slabs in the DFT code, with no zero-point terms. A learned potential proposed the structures, r²SCAN+rVV10 converged them, and any other method is a single point on those. This sort of step missed our check against measurements. Against 3 measured activation energies of hydrides' and HCl's sticking on Si(001) and Ge(001), with zero-point terms added and the lowest of our mechanisms for each, r²SCAN+rVV10 was off by 0.33 eV on average (98% of their mean size), and too low in each. On the same structures the error was 0.26 eV (77%) in HSE06-D3(BJ), 0.21 eV (62%) in rev-vdW-DF2, 0.19 eV (57%) in RPBE. An apparent activation energy of sticking is only a rough measure of the saddle's energy from the gas. RPBE has no dispersion term, so can put a state that dispersion binds, as it does a large adsorbed molecule, far too high. The methods' agreement is therefore also counted without it. A value “on a cluster” is a hybrid's on the slab, corrected to the named method on a cluster that is cut from it, and so isn't independent of that hybrid's."}], "members": [{"member": "at the two atoms of one dimer (bare Ge and bare Ge)", "r²SCAN+rVV10": -2.66, "HSE06-D3(BJ)": -2.94, "rev-vdW-DF2": -2.45, "RPBE": -1.48, "ωB97M-V": -2.82}, {"member": "at the two atoms of one dimer (bare Si and bare Ge)", "r²SCAN+rVV10": -3.17, "HSE06-D3(BJ)": -3.43, "rev-vdW-DF2": -2.96, "RPBE": -1.98, "ωB97M-V": -3.36}, {"member": "at the two atoms of one dimer (bare Si and bare Si)", "r²SCAN+rVV10": -3.36, "HSE06-D3(BJ)": -3.63, "rev-vdW-DF2": -3.2, "RPBE": -2.22, "ωB97M-V on a cluster": -3.55}], "agreement": {"margin": 0.03, "all methods but RPBE and ωB97M-V on a cluster": {"on_each_member's_sign": {"agree": 3, "disagree": 0}, "on_each_pair's_order": {"agree": 3, "disagree": 0}}, "all methods": {"on_each_member's_sign": {"agree": 3, "disagree": 0}, "on_each_pair's_order": {"agree": 3, "disagree": 0}}, "HSE06-D3(BJ) against r²SCAN+rVV10": {"on_each_member's_sign": {"agree": 3, "disagree": 0}, "on_each_pair's_order": {"agree": 3, "disagree": 0}, "mean_difference": -0.27, "mean_absolute_difference_as_percent_of_the_mean_size": 8.8, "mean_absolute_difference_in_changes_between_members_as_percent_of_their_mean_size": 2.9}, "rev-vdW-DF2 against r²SCAN+rVV10": {"on_each_member's_sign": {"agree": 3, "disagree": 0}, "on_each_pair's_order": {"agree": 3, "disagree": 0}, "mean_difference": 0.193, "mean_absolute_difference_as_percent_of_the_mean_size": 6.3, "mean_absolute_difference_in_changes_between_members_as_percent_of_their_mean_size": 7.1}, "ωB97M-V against r²SCAN+rVV10": {"on_each_member's_sign": {"agree": 2, "disagree": 0}, "on_each_pair's_order": {"agree": 1, "disagree": 0}, "mean_difference": -0.175, "mean_absolute_difference_as_percent_of_the_mean_size": 6.0, "mean_absolute_difference_in_changes_between_members_as_percent_of_their_mean_size": 5.9}, "RPBE against r²SCAN+rVV10": {"on_each_member's_sign": {"agree": 3, "disagree": 0}, "on_each_pair's_order": {"agree": 3, "disagree": 0}, "mean_difference": 1.17, "mean_absolute_difference_as_percent_of_the_mean_size": 38.2, "mean_absolute_difference_in_changes_between_members_as_percent_of_their_mean_size": 7.1}}}]}